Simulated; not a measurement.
{"formula": "CaAl2O(BO3)2", "space_group": "R-3c", "property": "point defect", "of": {"defect": "B vacancy"}, "method": {"name": "r²SCAN supercell at one k-point, searched from several starting structures in PBEsol, corrected for its size, and set against HSE06's band edges", "program": "VASP 6.6.1, with our DFT code for the band edges and the permittivity, and pydefect 0.10.1 for the correction"}, "notes": ["Charges from +3 to −3 were calculated, in a supercell of 96 atoms whose images lie 9.6 Å apart. There, at one mean-value k-point, away from Γ, VASP relaxed 38 defect structures with PBEsol, and then, with r²SCAN, the best at each charge that the defect held. A relaxation stops, often at its first step in the second functional, once it is predicted to gain under 4 meV more in the first or 8 meV in the second, and that gain is counted. One that runs out of steps may have up to 50 meV left. The size correction (after Kumagai and Oba) uses a static permittivity of 4.1 to 6.3 by axis.", "Each charge's spin was chosen at a k-point that splits degenerate levels, and in PBEsol unless another came close there, so a higher one may be the true one. Only the nearest neighbours are listed, so longer bonds may be left out.", "The remaining notes are on the crystal's structure and ground state.", "The gap in r²SCAN is typically 20 to 30% too narrow, by our tests."], "caution": "Some of these results are doubtful; see the notes after them.", "values": {"stable_charges": null, "transition_levels": null, "formation_energy_with_fermi_level_at_valence_band_top_eV": null, "formation_energy_with_fermi_level_in_mid_gap_eV": null}, "structure": {"cell": {"a": 4.821, "c": 46.675}, "sites": [["Ca", "6b", 0, 0, 0], ["Al", "12c", 0, 0, 0.2141], ["B", "12c", 0, 0, 0.1343], ["O", "6a", 0, 0, 0.25], ["O", "36f", 0.0316, 0.4032, 0.0314]], "relaxed_in": "r²SCAN", "starting_structure": "a calculated one from the Materials Project"}, "ground_state": {"method": "r²SCAN", "program": "our DFT code", "energy_above_hull_meV_per_atom": 20, "magnetic_order": "none"}, "notes_on_the_results": {"notes": ["The band edges are HSE06's, by our DFT code, 6.6 eV apart. Aligned by the mean electrostatic potential, HSE06's valence-band top lies 0.81 eV below r²SCAN's, and its conduction-band bottom 0.31 eV above r²SCAN's, whose gap is 5.47 eV with the supercell's settings. Unless it is said below, a deep level stays put while those edges move, so its depth changes by that edge's shift.", "The defect's levels aren't settled, since at a charge of +3 and +2 a run didn't finish or didn't settle.", "The study goes on without counting those runs of the defect, so none of the numbers below is settled. That leaves no calculated state at a charge of +2, though one there may be stable. It may lie far lower, so any formation energy below may be far too high, and any charge beyond those that were calculated is a guess. As the Fermi level rises through the gap, the defect's charge goes from +1 to 0, then −1, then −2, then −3. (+1/0) lies 2.02 eV above the valence-band top and 4.57 eV below the conduction-band bottom. (0/−1) lies 2.42 eV above the valence-band top and 4.17 eV below the conduction-band bottom. (−1/−2) lies 3.47 eV above the valence-band top and 3.12 eV below the conduction-band bottom. (−2/−3) lies 4.82 eV above the valence-band top and 1.77 eV below the conduction-band bottom. But one of the defect's orbitals is on the border between those that move with their band edge and those that don't, which leaves its deepest level unsettled.", "At a charge of −3, its 3 nearest O (at first 1.37 Å away) move about 0.45 Å outwards. At a charge of −2, with one unpaired electron and 91% of the atoms' spin on two O, one O atom nearby moves 1.4 Å away from the site, and then has 1 B at 1.57 Å, 1 Al at 1.76 Å and 2 Ca at 2.32 to 2.41 Å. At a charge of −1, with two unpaired electrons and 90% of the atoms' spin on three O, its 3 nearest O (at first 1.37 Å away) move about 0.15 Å outwards. At a charge of 0, with one unpaired electron and 80% of the atoms' spin on two O, one O atom nearby moves 1.1 Å, and then has 1 O at 1.40 Å, while one other O atom moves 0.7 Å. At a charge of +1, one O atom nearby moves 1.6 Å, into the empty site, and then has 2 O at 1.43 to 1.48 Å.", "Formation energy, not settled: 4.68 eV with the Fermi level in mid-gap (3.54 eV at the valence-band top and −3.50 eV at the conduction-band bottom), under the conditions of growth that favour the defect most, with a chemical potential, counted from the element at 0 K, of −5.10 eV for B, in equilibrium with O₂ gas at 1000 K and 1 bar, solid CaB₂O₄ from the Materials Project and solid Ca₂B₂O₅ from the Materials Project. Under the conditions that favour it least, it costs 4.95 eV more. Where the energy is below zero, the defect would form until it had moved the Fermi level. These energies put the crystal 20 meV per atom above its competing phases of other formulas, which is within the functional's error, so it is taken as level with them, which narrows the chemical potentials' range or fixes them.", "At a charge of −2 the defect can capture a hole from the valence-band top, which frees 3.47 eV. Its luminescence isn't settled, since its levels aren't, so these numbers are only for information. The atoms then move, by 6.1 amu^½ Å in mass-weighted distance, and give 1.60 eV to phonons, so the emission peaks at 1.87 eV. Of that relaxation, 0.40 eV is the correction for the cell's size, mostly for the ions' polarisation beyond it. The motion and its forces are only those within the cell. By the forces that set off that motion, the phonons' mean energy is 40 meV, and so the Huang–Rhys factor is 40. That makes the band 0.60 eV wide at half its height in the cold, and 0.74 eV at 300 K. The two states' parabolas cross 0.55 eV up, which is the classical barrier to capture without light. Any error in HSE06's gap passes into these energies.", "At a charge of +3, +2 and +1 at least one starting structure didn't settle, or rearranged the whole cell, and is left out. At a charge of −1 or above, the vacancy's holes can bond the anions around it in many ways. So further starting structures brought those anions together, or moved one towards the empty site. The most promising new structures, if any, were also relaxed in r²SCAN, and count where it finds them clearly lower. A still lower one isn't ruled out. The spin isn't settled, since with no unpaired electrons the charge of −1 lies only about 0.15 eV higher than with two."], "on_the_method": {"known_error": "This sort of defect wasn't checked systematically, but donors' levels deeper than 0.1 eV were 0.4 eV from measured ones on average, and anion vacancies' 0.6 eV; formation energies were 0.5 eV off for Schottky and Frenkel pairs, nearly all in halides, and a like calculation of neutral oxygen vacancies was 0.8 eV off."}}, "run_times": {"this_property": ["Our DFT code, r²SCAN single point (24 atoms, 49 k-points): 8 s on 4 vCPUs (Intel Xeon 6975P-C).", "Our DFT code, HSE06 single point (24 atoms, 16 k-points): 17 s on 16 vCPUs (AMD EPYC).", "Our DFT code, r²SCAN single point with band energies (24 atoms, 100 k-points, bands at 4 k-points): 10 s on 4 vCPUs (AMD EPYC).", "Our DFT code, r²SCAN DFPT Γ-point phonons, permittivity and Born charges with their ground state (24 atoms, 49 k-points, further k-points of its own for the field's response): 34 s on 16 vCPUs (AMD EPYC).", "pydefect, finite-size charge corrections, 35 runs: 2 to 5 s each on 4 vCPUs, summing to 1.7 min.", "Its runs, timed or not, include those on the perfect crystal, and any on an element, but not those behind its hull of competing phases."]}}